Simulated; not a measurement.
{"formula": "PrBS3", "space_group": "Pna2_1", "property": "dielectric response", "method": {"name": "r²SCAN perturbation theory, at 0 K", "program": "our DFT code", "known_error": "In our tests against measurements, in r²SCAN, electronic permittivities of main-group and closed-shell compounds were typically 4% too high (65 crystals), and static ones under 20 were 4% off (85, mostly measured at room temperature), but no tested crystal had 4f in the core without being an oxide."}, "notes": ["The indices and the reflectance, at normal incidence, hold well below the gap and above the vibrations, and the polarisability is by Clausius and Mossotti's relation. A single permittivity is a mean over directions, and the single index and the reflectance follow from the mean electronic permittivity. The principal indices are listed lowest first, and the birefringence is their spread.", "Tensors have x along a and y in the plane of a and b, and a Born tensor is that of the atom at its site's listed position, with a row for each direction of the field. An element's sites are numbered in the structure's order.", "The listed frequencies are harmonic, at Γ and transverse, with each degenerate set given once. Stability away from Γ wasn't calculated.", "The static permittivity is for a cell that keeps its shape, so it leaves out any part from a piezoelectric strain.", "The remaining notes are on the crystal's structure and ground state.", "Pr is calculated as trivalent, with its 4f electrons held in the core, so their moment and levels are left out. Its PAW file is pslibrary's, regenerated with an added f projector that was set by agreement with VASP.", "The gap in r²SCAN is usually too narrow, but the 4f levels that are left out, above all Pr's and Tb's, can really lie inside a wide gap, and make the real one narrower still."], "values": {"static_permittivity": 13.6, "electronic_permittivity": 6.08, "ionic_permittivity": 7.51, "refractive_index": 2.47, "principal_refractive_indices": [2.39, 2.498, 2.51], "birefringence": 0.121, "reflectance_below_the_gap": 0.179, "electronic_polarisability_Å3_per_formula_unit": 15.6, "static_permittivity_tensor": [[11.7, 0, 0], [0, 17.0, 0], [0, 0, 12.2]], "electronic_permittivity_tensor": [[5.71, 0, 0], [0, 6.3, 0], [0, 0, 6.24]], "born_charges_e": [{"site": "Pr", "mean": 4.09, "tensor": [[3.76, 0, -0.35], [-0.06, 4.22, -0.47], [0.16, -0.28, 4.29]]}, {"site": "B", "mean": 1.65, "tensor": [[1.31, -0.99, 1.01], [-0.7, 1.88, 0.57], [0.91, 0.96, 1.75]]}, {"site": "S1", "mean": -1.94, "tensor": [[-1.98, -0.25, 0.83], [-0.25, -2.25, 0.06], [0.86, 0.12, -1.57]]}, {"site": "S2", "mean": -1.95, "tensor": [[-1.23, 0.56, 0.06], [0.51, -1.98, -0.16], [-0.16, -0.31, -2.63]]}, {"site": "S3", "mean": -1.85, "tensor": [[-1.86, -0.43, 0.07], [-0.37, -1.87, -0.64], [0.21, -0.67, -1.83]]}], "infrared_active_frequencies_cm-1": [73, 78, 83, 94, 95, 120, 120, 132, 134, 137, 139, 144, 146, 153, 159, 172, 176, 176, 191, 197, 198, 212, 223, 228, 273, 282, 284, 307, 315, 318, 430, 434, 435, 458, 461, 462, 813, 816, 821, 855, 875, 878], "permittivity_that_each_adds": [0.01, 0.0, 0.0, 0.14, 2.23, 0.17, 0.07, 0.74, 0.03, 0.32, 0.21, 0.51, 0.74, 0.33, 0.04, 0.27, 0.38, 0.02, 0.04, 0.04, 0.06, 0.34, 0.0, 0.0, 0.21, 0.0, 0.05, 0.1, 0.03, 0.01, 0.0, 0.02, 0.01, 0.0, 0.0, 0.0, 0.13, 0.03, 0.05, 0.11, 0.06, 0.0], "other_optical_frequencies_cm-1": [76, 91, 108, 123, 151, 162, 169, 186, 203, 273, 333, 434, 458, 825, 869], "highest_polar_longitudinal_frequency_cm-1": 891}, "structure": {"cell": {"a": 7.676, "b": 6.034, "c": 8.99}, "sites": [["Pr", "4a", 0.1144, 0.0713, 0], ["B", "4a", 0.146, 0.5963, 0.1715], ["S", "4a", -0.0017, 0.4039, 0.5133], ["S", "4a", 0.1725, 0.8348, 0.2937], ["S", "4a", 0.2041, 0.8665, 0.7022]], "relaxed_in": "r²SCAN", "starting_structure": "a measured one from the Crystallography Open Database"}, "ground_state": {"method": "r²SCAN", "program": "our DFT code", "energy_above_hull_meV_per_atom": 0, "magnetic_order_without_4f_moments": "none"}, "notes_on_the_results": {"notes": ["Of the 7.51 that the ions add to the mean permittivity, 2.23 comes from the vibration at 95 cm⁻¹ (kinetic energy 52% S and 45% Pr), 0.74 from that at 146 cm⁻¹ (65% S and 27% Pr) and 0.74 from that at 132 cm⁻¹ (71% S and 23% Pr). The lowest vibration that adds 0.1 or more is at 94 cm⁻¹ (86% Pr and 12% S), and adds 0.14. The polar vibrations' mean frequency, weighted by what each adds and taken over inverse squares, is 127 cm⁻¹.", "The lowest optical vibration's kinetic energy is 92% Pr, and the highest one's 85% B and 15% S."]}, "run_times": {"this_property": ["Our DFT code, r²SCAN DFPT Γ-point phonons, permittivity and Born charges with their ground state (20 atoms, 54 k-points, 96-point k-mesh for the field's response in a reduced basis): 11 min on 16 vCPUs (AMD EPYC)."]}}